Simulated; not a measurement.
{"formula": "Ca3Bi2", "space_group": "P-3m1", "property": "large polarons", "method": {"name": "r²SCAN+rVV10, by Fröhlich's model and Feynman's solution of it, from the band masses, the Born charges and the vibrations at Γ, with the response to a field in r²SCAN", "program": "dft", "known_error": "In our tests on six simple semiconductors and halides, the electrons' coupling lay within 20% of the value that follows from measurements in five (listed by Devreese, arXiv:cond-mat/0004497) and was half of it in CuCl (whose measured phonon we took from memory), and holes, edges of d or f bands and compounds of Pb, Bi or Po weren't tested."}, "notes": ["Spin–orbit coupling is left out. Where an edge is made of the levels of Bi, other than s levels, it can change that carrier's mass severalfold, and the other values change with the mass.", "Masses are in electron masses, at the polar phonons' energy from each band edge, and α is the Fröhlich coupling. The model leaves out short-range forces, which can trap a carrier whatever its α.", "The remaining notes are on the crystal's structure and ground state.", "Without spin–orbit coupling, the gap in r²SCAN+rVV10 of a compound of Pb, Bi or Po can be far wider than the real one, as it is in PbTe and Bi₂Te₃.", "With spin–orbit coupling a gap in r²SCAN+rVV10 is usually too narrow, so it needn't be nearer the real one than the gap without."], "caution": "Some of these results are doubtful; see the notes after them.", "structure": {"cell": {"a": 5.206, "c": 7.456}, "sites": [["Ca", "1a", 0, 0, 0], ["Ca", "2d", "1/3", "2/3", 0.3376], ["Bi", "2d", "1/3", "2/3", 0.7802]], "relaxed_in": "r²SCAN+rVV10", "starting_structure": "a calculated one from the Open Quantum Materials Database"}, "values": {"electron_frohlich_coupling": 0.907, "electron_polaron_binding_meV": 19, "electron_polaron_mass_m_e": 0.69, "hole_frohlich_coupling": 0.76, "hole_polaron_binding_meV": 16, "hole_polaron_mass_m_e": 0.33, "mean_longitudinal_polar_phonon_meV": 21}, "ground_state": {"method": "r²SCAN+rVV10", "program": "dft", "energy_above_hull_meV_per_atom": 27, "magnetic_order": "none"}, "notes_on_the_results": {"notes": ["ε∞ is 9.02 and ε₀ is 15.6, and 1/ε∞ − 1/ε₀, as a mean over directions, is 0.0463. The longitudinal polar modes that screen most lie between 18 and 24 meV.", "Electrons, at K: the conductivity mass is 0.58, and α uses ⟨√m⟩² = 0.59. Summed over the polar modes, α is 0.91, and with a mean phonon of 21 meV the length √(ħ/2mω) is 17.6 Å. The polaron is bound by 19.2 meV, and its mass is 0.69. Another valley at M, 0.05 eV further from the gap, is left out.", "Holes, at Γ: the conductivity mass is 0.26, and α uses ⟨√m⟩² = 0.43. Summed over the polar modes, α is 0.76, and with a mean phonon of 21 meV the length √(ħ/2mω) is 20.4 Å. The polaron is bound by 16.4 meV, and its mass is 0.33. With the band's anisotropy, the coupling is taken to add to the polaron's mass as α = 1.28 would in a round band. By direction and band, the masses run from about 0.092 to 1.4 or more, so one mass stands for them only roughly.", "With so narrow a calculated gap, ε∞ and a light band's mass can be far off, and the polarons' values with them.", "The remaining notes are on the crystal's structure and ground state.", "The crystal lies 27 meV per atom above another structure of this formula, one from our own calculations in space group Pnma."]}, "run_times": {"this_property": ["r²SCAN+rVV10 finite-difference Γ-point phonons with their ground state (5 atoms, 144 k-points): 33 s on 16 vCPUs (Intel Xeon).", "r²SCAN DFPT permittivity and Born charges with their ground state (5 atoms, 144 k-points, further k-points of its own for the field's response): 26 s on 16 vCPUs (AMD EPYC).", "r²SCAN+rVV10 single point with band energies, 5 runs (5 atoms, 75 k-points): from 6 s (bands at 7 k-points) to 10 s (bands at 56 k-points) on 4 vCPUs (Intel Xeon), summing to 39 s.", "Together these used 18 vCPU-minutes."]}}